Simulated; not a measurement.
{"material": "amorphous In₇₀Ga₃₀ oxide", "nominal_atomic_percent": {"Ga": 12.0, "In": 28.0, "O": 60.0}, "how_its_cells_were_made": "The learned potential PET-MAD-S 1.6 cooled 6 melts of about 100 atoms (starting temperature 3200 to 3800 K) at 73 to 210 K/ps, with its pressure corrected to DFT's, to 45% of their starting temperature, and then to 300 K in a few ps. VASP, in r²SCAN+rVV10 without spin, then relaxed each glass's atoms and volume at 0 K. Springs kept the hot anions from pairing. So fast a quench leaves more disorder than a real glass has, and the composition may really crystallise or unmix.", "cell": "Number 2 of 6. One cell's values scatter about the glass's.", "atoms_in_the_cell": {"Ga": 12, "In": 28, "O": 60}, "structure": {"method": "A learned potential's quench, last relaxed in r²SCAN+rVV10 by our DFT code.", "cubic_cell_side_angstrom": 10.959, "positions_angstrom": {"Ga": [[6.7, 10.91, 4.39], [6.17, 6.03, 9.51], [0.26, 9.1, 1.22], [10.5, 2.7, 8.04], [3.69, 4.96, 8.69], [5.36, 2.59, 9.74], [10.25, 7.71, 5.85], [10.27, 4.9, 6.06], [9.3, 0.63, 2.35], [3.26, 4.39, 2.63], [1.48, 9.34, 7.53], [0.26, 0.27, 9.85]], "In": [[4.66, 2.7, 5.51], [6.44, 5.44, 1.76], [8.67, 8.37, 3.25], [3.2, 8.02, 2.01], [4.11, 8.27, 9.37], [9.54, 6.39, 0.7], [6.3, 8.84, 0.96], [3.56, 0.16, 10.69], [10.9, 1.9, 5.02], [0.57, 6.07, 3.12], [0.87, 9.79, 4.16], [8.75, 9.04, 9.86], [2.53, 1.73, 7.87], [8.86, 4.91, 9.27], [9.36, 3.42, 1.86], [7.37, 7.48, 6.82], [5.89, 2.09, 2.21], [1.23, 3.63, 10.74], [5.61, 7.86, 4.12], [7.98, 1.22, 10.12], [2.1, 4.6, 5.91], [0.69, 6.56, 8.65], [3.71, 10.58, 4.94], [7.54, 4.97, 4.67], [5.86, 10.71, 7.5], [2.06, 1.3, 2.18], [9.19, 10.43, 6.79], [7.78, 2.49, 6.86]], "O": [[9.46, 0.1, 9.02], [4.07, 1.05, 1.55], [7.45, 6.59, 3.31], [4.03, 1.02, 6.58], [5.59, 9.7, 5.62], [7.39, 0.53, 6.08], [3.83, 8.83, 3.78], [6.08, 6.49, 5.57], [3.58, 2.07, 9.66], [10.31, 10.84, 5.02], [4.55, 6.53, 8.37], [7.63, 9.23, 7.96], [0.66, 2.2, 9.37], [2.61, 6.11, 2.74], [4.89, 4.04, 1.97], [6.76, 9.4, 3.13], [7.41, 3.76, 2.72], [9.32, 1.59, 0.75], [5.23, 7.2, 1.96], [10.51, 4.58, 7.91], [10.64, 8.79, 7.29], [0.43, 7.26, 1.29], [9.75, 1.57, 6.83], [0.87, 6.31, 6.53], [9.05, 3.64, 5.44], [1.11, 2.73, 6.6], [7.65, 0.94, 3.08], [9.99, 9.9, 2.44], [8.42, 8.1, 1.05], [5.14, 4.42, 9.72], [9.77, 6.93, 9.55], [4.37, 10.25, 8.87], [6.37, 1.62, 8.45], [9.08, 6.28, 5.97], [8.68, 2.9, 8.82], [3.96, 9.11, 0.38], [3.33, 3.84, 4.4], [7.52, 5.44, 10.93], [2.08, 8.1, 8.74], [9.72, 5.34, 2.52], [6.44, 2.21, 0.19], [10.84, 7.82, 4.1], [2.12, 9.49, 5.85], [1.47, 10.93, 8.42], [6.39, 3.63, 5.85], [7.38, 5.83, 8.15], [1.93, 3.41, 1.71], [1.97, 0.77, 4.16], [6.08, 7.75, 10.11], [10.54, 1.96, 2.97], [1.71, 9.55, 2.24], [1.52, 0.59, 0.3], [10.77, 9.5, 10.5], [2.05, 5.14, 9.54], [8.59, 8.72, 5.4], [7.29, 10.29, 10.78], [0.48, 4.54, 4.6], [5.21, 1.15, 4.1], [10.23, 4.39, 0.01], [3.5, 3.82, 7.25]]}}, "density": {"method": "The volume that VASP's r²SCAN+rVV10 gave after the learned potential's quench.", "known_error": "It was 4% from the measured density (root mean square) in 45 oxide glasses and dense films.", "g_per_cm3": 6.32}, "thermal_conductivity": {"method": "Calculated by the harmonic theory of Allen and Feldman, in r²SCAN+rVV10 without spin, by our plane-wave PAW DFT code. That relaxed the cell's atoms again at its volume, to 0.003 eV/Å, and found its force constants by perturbation theory, at 500 eV and Γ. They were interpolated to 4×4×4 wavevectors, with the long-ranged forces of the Born charges. A mode's diffusivity sums its couplings to the others by the heat flux, and we gave that sum's delta function a Gaussian's standard deviation of 1 meV, which is four spacings of the lower half of the modes. The modes have Bose–Einstein statistics, and the structure is frozen at every temperature. Anharmonicity, the long free paths of sound waves, any electrons' heat and a film's interfaces are left out.", "known_error": "It usually reads low, and it failed its check on films. For about 55 bulk oxide glasses at room temperature, it gave a median 0.8 of the measured value, and 0.65 to 1.1 for eight in ten. About a quarter of those were measured as diffusivities, which we multiplied by our own heat capacities. For 19 oxide and nitride films the median was 0.8 too, but that range was 0.5 to 1.6, and it predicted the changes between one laboratory's films no better than assuming none. In–Zn and In–Ga–Zn oxides read 0.45 to 0.75, and no oxide of Hf or Zr could be checked. Other temperatures are nearly unchecked, and the cold values can be much lower still, as Si₃N₄'s was at 100 K.", "at_300_k_w_per_m_k": 0.751, "along_x_y_and_z_at_300_k_w_per_m_k": [0.684, 0.801, 0.77], "by_temperature_w_per_m_k": {"100 K": 0.426, "150 K": 0.559, "200 K": 0.648, "250 K": 0.71, "300 K": 0.751, "400 K": 0.802, "500 K": 0.829, "600 K": 0.845}}, "dielectric_response": {"method": "Perturbation theory in r²SCAN+rVV10 by our DFT code, on a shifted 2×2×2 mesh, with the ions' part from the harmonic modes at Γ. One soft mode can dominate that part in a cell.", "known_error": "These weren't themselves checked against measurements. In 356 oxide cells both constants were a median 2% above those of a method in VASP, whose static constant erred by about 25% against measured oxides. That one was 1.6 to 1.8 times too high for five of nine films with much La or Zr, and only 0.4 to 0.6 of the four highest measured constants, those of Nb₂O₅, SrTa₂O₆, LaLuO₃ and a bismuth borate.", "electronic_dielectric_constant": 4.23, "static_dielectric_constant": 13.6, "mean_born_charges_e": {"Ga": 2.91, "In": 3.24, "O": -2.1}}, "notes_on_the_results": {"remarks": ["1 of the 6 melts showed Bragg peaks at first, and ended amorphous only when cooled again, faster."]}, "run_times": ["r²SCAN+rVV10 relaxation, perturbation theory with a field and Allen–Feldman sums in our DFT code (100 atoms): 819 s on 16 vCPUs (AMD EPYC)."]}